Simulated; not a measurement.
{"formula": "CdC7H2O6·3H2O", "space_group": "P1", "property": "electronic permittivity and Born charges", "method": {"name": "HSE06 perturbation theory, with the ions held, on the structure from r²SCAN", "program": "dft", "known_error": "In our tests of HSE06 on 19 crystals without moments, the electronic permittivity was typically 2% from the measured one, and at worst 35% too low, but no tested crystal was molecular or hydrogen-bonded."}, "notes": ["The indices and the reflectance, at normal incidence, hold well below the gap and above the vibrations, and the polarisability is by Clausius and Mossotti's relation. A single permittivity is a mean over directions, and the single index and the reflectance follow from the mean electronic permittivity. The principal indices are listed lowest first, and the birefringence is their spread.", "Tensors have x along a and y in the plane of a and b, and a Born tensor is that of the atom at its site's listed position, with a row for each direction of the field. An element's sites are numbered in the structure's order.", "The structure's stability wasn't tested in HSE06.", "The remaining notes are on the crystal's structure and ground state.", "The gap in r²SCAN is typically 20 to 30% too narrow, by our tests."], "values": {"electronic_permittivity": 2.71, "refractive_index": 1.65, "principal_refractive_indices": [1.457, 1.697, 1.769], "birefringence": 0.312, "reflectance_below_the_gap": 0.06, "electronic_polarisability_Å3_per_formula_unit": 20.8, "electronic_permittivity_tensor": [[2.68, -0.3, 0.22], [-0.3, 2.45, 0.24], [0.22, 0.24, 3.0]], "born_charges_e": [{"site": "Cd", "mean": 2.63, "tensor": [[2.69, -0.17, 0.07], [-0.14, 2.36, 0.12], [0.12, 0.09, 2.84]]}, {"site": "H1", "mean": 0.16, "tensor": [[0.14, 0.05, -0.02], [0.04, 0.17, 0], [-0.02, 0, 0.17]]}, {"site": "H2", "mean": 0.65, "tensor": [[0.36, 0.03, -0.02], [0, 0.73, 0.4], [-0.06, 0.34, 0.85]]}, {"site": "H3", "mean": 0.54, "tensor": [[0.48, 0.09, -0.02], [0.05, 0.48, -0.05], [0.01, 0.06, 0.64]]}, {"site": "H4", "mean": 0.59, "tensor": [[0.41, -0.1, -0.23], [-0.08, 0.45, 0.27], [-0.17, 0.21, 0.91]]}, {"site": "H5", "mean": 0.66, "tensor": [[1.01, -0.23, 0.2], [-0.12, 0.36, -0.04], [0.38, -0.17, 0.63]]}, {"site": "H6", "mean": 0.57, "tensor": [[0.39, -0.17, -0.13], [-0.23, 0.8, 0.21], [-0.21, 0.12, 0.52]]}, {"site": "H7", "mean": 0.17, "tensor": [[0.16, 0.02, 0.01], [0.01, 0.16, 0], [0.03, 0.01, 0.19]]}, {"site": "H8", "mean": 0.6, "tensor": [[0.81, 0.02, 0.34], [-0.01, 0.31, -0.02], [0.39, -0.04, 0.68]]}, {"site": "C1", "mean": 1.78, "tensor": [[1.54, -0.71, 0.6], [-0.78, 1.42, 0.4], [0.52, 0.53, 2.38]]}, {"site": "C2", "mean": 0.46, "tensor": [[0.19, 0.02, 0], [-0.08, 0.4, 0.23], [-0.23, 0.42, 0.8]]}, {"site": "C3", "mean": -0.52, "tensor": [[-0.66, 0.24, -0.45], [0.14, -0.21, 0.13], [-0.77, 0.38, -0.67]]}, {"site": "C4", "mean": 1.89, "tensor": [[2.44, -0.5, 1.01], [-0.5, 1.12, 0.73], [0.31, 0.78, 2.11]]}, {"site": "C5", "mean": 0.53, "tensor": [[0.56, -0.18, 0.21], [0.02, 0.35, 0.02], [0.57, -0.19, 0.69]]}, {"site": "C6", "mean": -0.57, "tensor": [[-0.14, -0.02, 0.07], [0.12, -0.45, -0.49], [0.32, -0.64, -1.12]]}, {"site": "C7", "mean": 1.62, "tensor": [[1.06, -0.25, 0.74], [-0.27, 0.76, 0.55], [0.87, 0.45, 3.02]]}, {"site": "O1", "mean": -1.69, "tensor": [[-1.18, -0.02, -0.69], [0, -0.79, -0.45], [-0.66, -0.41, -3.1]]}, {"site": "O2", "mean": -1.5, "tensor": [[-1.04, 0.24, -0.44], [0.22, -1.2, -0.34], [-0.54, -0.15, -2.28]]}, {"site": "O3", "mean": -1.38, "tensor": [[-1.18, 0.51, 0.05], [0.56, -1.53, -0.32], [0.22, -0.6, -1.44]]}, {"site": "O4", "mean": -1.11, "tensor": [[-1.07, 0.15, 0.01], [0.16, -0.96, -0.18], [-0.03, -0.17, -1.29]]}, {"site": "O5", "mean": -1.47, "tensor": [[-1.58, -0.28, -0.9], [-0.14, -0.91, -0.39], [-0.49, -0.46, -1.92]]}, {"site": "O6", "mean": -0.79, "tensor": [[-0.79, 0.46, -0.19], [0.43, -0.56, -0.23], [-0.23, -0.3, -1.03]]}, {"site": "O7", "mean": -1.16, "tensor": [[-1.26, 0.07, -0.07], [0.05, -1.07, -0.19], [-0.12, -0.03, -1.16]]}, {"site": "O8", "mean": -1.48, "tensor": [[-2.34, 0.74, 0], [0.55, -1.02, -0.25], [0, -0.22, -1.07]]}, {"site": "O9", "mean": -1.17, "tensor": [[-1.0, 0, -0.15], [0, -1.17, -0.11], [-0.21, -0.02, -1.33]]}]}, "structure": {"cell": {"a": 5.35, "b": 6.273, "c": 8.14, "alpha": 97.94, "beta": 105.17, "gamma": 110.21}, "sites": [["Cd", "1a", -0.007, -0.0023, -0.0055], ["H", "1a", 0.0272, 0.4537, 0.5023], ["H", "1a", 0.0797, 0.4461, 0.9478], ["H", "1a", 0.3439, 0.1763, 0.7416], ["H", "1a", 0.3877, 0.1772, 0.559], ["H", "1a", 0.3712, 0.755, 0.8259], ["H", "1a", 0.4959, 0.5662, 0.7884], ["H", "1a", 0.6671, 0.9651, 0.5878], ["H", "1a", 0.7989, 0.292, 0.7973], ["C", "1a", 0.2953, 0.8219, 0.2544], ["C", "1a", 0.5007, 0.724, 0.3416], ["C", "1a", 0.6772, 0.8168, 0.5097], ["C", "1a", 0.6815, 0.2567, 0.1595], ["C", "1a", 0.6944, 0.4524, 0.2962], ["C", "1a", 0.8804, 0.5347, 0.4622], ["C", "1a", 0.8811, 0.7252, 0.5816], ["O", "1a", 0.0524, 0.8097, 0.7366], ["O", "1a", 0.1384, 0.7182, 0.097], ["O", "1a", 0.3001, 1.0039, 0.3409], ["O", "1a", 0.4566, 0.2694, 0.681], ["O", "1a", 0.4712, 0.1684, 0.0223], ["O", "1a", 0.504, 0.5416, 0.2355], ["O", "1a", 0.5422, 0.7238, 0.8559], ["O", "1a", 0.8911, 0.2033, 0.1984], ["O", "1a", 0.9878, 0.2983, 0.8562]], "relaxed_in": "r²SCAN", "starting_structure": "a measured one from the Crystallography Open Database"}, "ground_state": {"method": "r²SCAN", "program": "dft", "energy_above_hull_meV_per_atom": 148, "magnetic_order": "none"}, "run_times": {"this_property": ["HSE06 single point (25 atoms, 12 k-points): 12 s on 16 vCPUs (AMD EPYC).", "HSE06 DFPT permittivity and Born charges with their ground state (25 atoms, 12 k-points, further k-points of its own for the field's response): 51 s on 16 vCPUs (AMD EPYC).", "Together these used 17 vCPU-minutes."]}}